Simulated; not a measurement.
{"formula": "Sr(NO3)2", "space_group": "Pa-3", "property": "the elastic constants, and the bulk, shear and Young's moduli", "method": {"name": "small strains, starting from the crystal as relaxed in RPBE", "program": "our DFT code", "run_in": "RPBE", "as_run": ["Our DFT code strained the relaxed crystal, in RPBE."], "in_general": "The cell is strained slightly along each independent direction, its atoms are relaxed, and the elastic constants are read from the stresses, in the ground state's own method and magnetic order. The moduli are Hill's means for a dense polycrystal at 0 K. They say how a perfect crystal gives at first, and nothing of when it yields or breaks. Our DFT code, VASP or ABINIT gives the forces and stresses, and our own scripts fit the constants to them. Outside our DFT code they also relax the atoms, and they correct VASP's stress for its cutoff."}, "notes": ["Our DFT code strained the relaxed crystal, in RPBE."], "values": {"bulk_modulus_in_GPa": 17, "shear_modulus_in_GPa": 7, "Young's_modulus_in_GPa": 17}, "structure": {"cell": {"a": 8.173}, "sites": [["Sr", "4a", 0, 0, 0], ["N", "8c", 0.3426, 0.3426, 0.3426], ["O", "24d", 0.0315, 0.7325, 0.7916]], "relaxed_in": "RPBE", "starting_structure": "a measured one from the Crystallography Open Database"}, "notes_on_the_results": {"notes": ["Elastic constants in GPa (atoms relaxed under strains of about 1%): C₁₁ = 24.0, C₁₂ = 13.7, C₄₄ = 7.7.", "A polycrystal, by Hill's mean: bulk modulus 17.2 GPa, shear modulus 6.5 GPa, Young's modulus 17.4 GPa, Poisson's ratio 0.33."]}, "run_times": {"this_calculation": ["Our DFT code, RPBE relaxation in a fixed cell for the elastic constants, 3 runs (36 atoms, 32 k-points): from 4 s (1 step) to 47 s (7 steps) on 16 vCPUs (AMD EPYC), summing to 93 s."]}}